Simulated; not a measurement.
{"formula": "ScHf3Al8", "space_group": "R3m", "property": "relaxed structure and formation energy", "method": {"name": "r²SCAN", "program": "dft", "known_error": "On alloys and other crystals with few anions or none in our tests, it missed measured formation enthalpies by 0.05 eV per atom and volumes by 1.5% on average. Its competing phases and elements may have used any of our builds. Put on one zero, their energies agreed within 0.13 meV per atom in nine of ten, but about one magnetic run in fifty ended in another state."}, "notes": ["A learned potential took the relaxation's first steps, and DFT finished it. No distortion of lower symmetry was looked for, except any that an order of spins or orbitals brings, so the crystal may be unstable against one.", "The values with spin–orbit coupling rest on a further run, with no atom moved. All the others leave it out.", "The hull is built from a list of measured and predicted phases of these elements, in the same method. Most of those were relaxed by a learned potential and then loosely by DFT, which in a few left the potential's cell as it was.", "In our tests the cohesive energies of 22 transition metals missed by 0.4 eV per atom on average, and a compound carries its elements' errors in proportion.", "The states at the Fermi level are averaged over about 0.1 eV.", "A label such as Hf1 counts that element's sites, in the structure's order.", "The formation energy is relative to hcp Sc (ferromagnetic in r²SCAN, unlike the real metal; the moments lower that metal by about 40 meV per Sc atom), hcp Hf and fcc Al.", "Our list of phases has no other structure of this formula, so none was compared."], "structure": {"cell": {"a": 5.273, "c": 25.838}, "sites": [["Sc", "3a", 0, 0, 0], ["Hf", "3a", 0, 0, 0.1255], ["Hf", "3a", 0, 0, 0.5002], ["Hf", "3a", 0, 0, 0.6242], ["Al", "3a", 0, 0, 0.3123], ["Al", "3a", 0, 0, 0.8124], ["Al", "9b", 0.1666, 0.8334, 0.3963], ["Al", "9b", 0.167, 0.833, 0.8953]], "relaxed_in": "r²SCAN", "before_relaxation": {"source": "a calculated one from the Alexandria database", "space_group": "R3m", "cell": {"a": 5.297, "c": 25.934}, "sites": [["Sc", "3a", 0, 0, 0], ["Hf", "3a", 0, 0, 0.1254], ["Hf", "3a", 0, 0, 0.5001], ["Hf", "3a", 0, 0, 0.624], ["Al", "3a", 0, 0, 0.3122], ["Al", "3a", 0, 0, 0.8123], ["Al", "9b", 0.1667, 0.8333, 0.3961], ["Al", "9b", 0.1669, 0.8331, 0.8952]]}}, "values": {"formation_energy_eV_per_atom": -0.511, "energy_above_hull_meV_per_atom": 6, "cohesive_energy_eV_per_atom": 4.83, "band_gap_eV": 0.0, "states_at_fermi_level_per_eV_per_atom": 0.37, "unenhanced_sommerfeld_coefficient_mJ_per_K2_per_mol_of_atoms": 0.87, "density_g_per_cm3": 6.38, "volume_Å3_per_atom": 17.28, "magnetic_order": "none", "formation_energy_with_spin_orbit_eV_per_atom": -0.511, "band_gap_with_spin_orbit_eV": 0.0, "states_at_fermi_level_with_spin_orbit_per_eV_per_atom": 0.36, "dimensions_of_bonding": 3, "is_polar": true, "nearest_neighbours_Å": {"Al–Al": 2.63, "Hf–Al": 3.07, "Sc–Al": 3.09}, "neighbours": {"Sc": "12 Al (3 at 3.09, 6 at 3.10 and 3 at 3.11 Å) and 4 Hf at 3.24 Å", "Hf1": "12 Al (3 at 3.07 and 9 at 3.09 Å), 3 Hf at 3.23 Å and 1 Sc at 3.24 Å", "Hf2": "12 Al (6 at 3.08 and 6 at 3.09 Å) and 4 Hf (1 at 3.20 and 3 at 3.23 Å)", "Hf3": "12 Al (9 at 3.09 and 3 at 3.12 Å), 1 Hf at 3.20 Å and 3 Sc at 3.24 Å", "Al1": "6 Al (3 at 2.64 and 3 at 2.65 Å), 3 Sc at 3.09 Å and 3 Hf at 3.09 Å [icosahedron]", "Al2": "6 Al at 2.63 Å and 6 Hf at 3.09 Å [icosahedron]", "Al3": "6 Al (1 at 2.63, 4 at 2.64 and 1 at 2.65 Å), 4 Hf (3 at 3.09 and 1 at 3.12 Å) and 2 Sc at 3.10 Å [icosahedron]", "Al4": "6 Al (3 at 2.63 and 3 at 2.64 Å), 5 Hf (1 at 3.07, 2 at 3.08 and 2 at 3.09 Å) and 1 Sc at 3.11 Å [icosahedron]"}, "lowest_mixture_of_other_formulas": [{"formula": "HfAl2", "space_group": "P6_3/mmc", "share_of_atoms": 0.75, "formation_energy_eV_per_atom": -0.512, "structure_is_from": "the Materials Project"}, {"formula": "ScAl2", "space_group": "Fd-3m", "share_of_atoms": 0.25, "formation_energy_eV_per_atom": -0.53, "structure_is_from": "the Materials Project"}], "energy_above_that_mixture_meV_per_atom": 6}, "notes_on_the_results": {"notes": ["The relaxed crystal is itself among the listed phases, one from Alexandria.", "No lower state came from starting with parallel or opposed spins."]}, "run_times": {"relaxation_and_ground_state": ["The learned potential PET-MAD, first guess at the structure, which DFT may not use (12 atoms): 15 s on 4 vCPUs (Intel Xeon).", "r²SCAN single point, 8 runs (12 atoms): from 10 s (196 k-points, light settings) to 27 s (196 k-points, spin-polarised, light settings) on 4 vCPUs (AMD EPYC), summing to 2.7 min.", "r²SCAN single point, 4 runs (24 atoms, spin-polarised, light settings): from 15 s (98 k-points) to 33 s (100 k-points) on 16 vCPUs (AMD EPYC), summing to 95 s.", "r²SCAN relaxation (12 atoms, 196 k-points, 5 steps): 10 s on 16 vCPUs (AMD EPYC).", "r²SCAN single point with band energies (12 atoms, 256 k-points, bands at 150 k-points): 16 s on 16 vCPUs (AMD EPYC).", "r²SCAN single point with density of states (12 atoms, 108 k-points, 864-point k-mesh for the density of states): 9 s on 16 vCPUs (AMD EPYC).", "r²SCAN+SOC single point with density of states (12 atoms, 108 k-points, 864-point k-mesh for the density of states): 32 s on 16 vCPUs (AMD EPYC).", "Together these used 55 vCPU-minutes."]}}